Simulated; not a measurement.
{"material": "amorphous Nb₀.₉Ga₀.₁O₂.₄ on 4H-SiC", "family": "amorphous insulators on GaN and silicon carbide", "design": {"channel": "4H-SiC", "host": "Nb", "guest": "Ga", "share": 0.1, "nitrogen": 0}, "what": "one cell of amorphous Nb₀.₉Ga₀.₁O₂.₄", "formula": "Ga3Nb27O72", "method": "Quenched from the melt with the learned potential PET-MAD, which also gave the vibrations, and relaxed with its cell in r²SCAN (our DFT code). The gap with vibrations is from one snapshot, so its difference from the gap at rest is noisy. A gap is at Γ. It passes over one filled level for every 20 anions, and up to as many empty ones that are spread over fewer than ten atoms. Our DFT code is version 0.2.0, and VASP is version 6.6.1, in our patched build r10. PET-MAD gives forces in two ways, as the gradient of its energy and by a quicker direct prediction, which needn't agree with it. This cell was quenched with the gradient, and the glasses in the method's own check against measurements with the direct forces. The optical permittivity is from r²SCAN in VASP.", "check_against_measurements": {"summary": "Barriers for holes were compared with 18 photoemission values from three groups, mostly of simple oxides on GaN. A change of insulator within one group's values was 0.63 eV off, against 1.03 eV for predicting no change, but among the metal oxides alone it was hardly better than predicting no change. Barriers for electrons failed the same check (1.6 eV off, no better than no change), and oxynitrides, the interface's own dipole and the other properties are unchecked.", "properties": {"barrier for holes": {"bar": "missed, with an error in a change of 0.63 eV, where 0.5 was allowed and predicting no change gives 1.03", "least_change_taken_as_resolved": "0.65 eV"}}, "failed": {"barrier for electrons": "an error in a change of 1.63 eV, against a bar of 0.50 and 1.60 for predicting no change"}}, "known_limit": "Against 12 measured cases on GaN and SiC, ten of this method's conduction edges were within about 0.8 eV, as often high as low. MgO's was about 3 eV too low, and that of an oxide of Al and Ti 1.5 eV too high. So a change in the barrier for electrons between insulators was no better than predicting none.", "caveats": ["By our own rule, a cell is partly crystallised if its cations' strongest Bragg peak is over half a perfect crystal's. Glassy ones have 0.15 to 0.4 of it, and some lie between.", "The hybrid's gaps of these glasses can miss those of real films by about 2 eV either way. Silica's is 9.9 eV against a measured 8.9 (Afanas'ev and Stesmans, 2000), and MgO's barriers on GaN are 2.3 eV for holes and 0.1 for electrons, against a measured 1.2 and 2.8 (Supardan and colleagues, 2019)."], "quench_ps": 13.8, "partly_crystallised": false, "density_g_cm3": 4.011, "optical_permittivity_zz": 4.251, "gap_ev": {"r2scan": 3.598, "hse06": 4.625, "dielectric_dependent_pbe0": 5.255, "dielectric_dependent_pbe0_with_vibrations": 4.961}, "cations": {"Ga": {"anions_around": 4.667, "median_bond_angstrom": 1.878}, "Nb": {"anions_around": 5.222, "median_bond_angstrom": 1.928}}, "largest_force_left_ev_angstrom": 0.038, "structure_from_learned_potential": {"lattice_angstrom": [[11.827, 0.0, 0.0], [0.0, 11.827, 0.0], [0.0, 0.0, 11.827]], "sites_fractional": [["Ga", 0.8633, 0.3128, 0.0833], ["Nb", 0.8214, 0.7835, 0.0705], ["O", 0.2206, 0.2927, 0.2179], ["O", 0.0339, 0.0046, 0.0113], ["Nb", 0.2928, 0.0069, 0.0035], ["O", 0.1419, 0.234, 0.4189], ["O", 0.5448, 0.5139, 0.2104], ["Nb", 0.5607, 0.3448, 0.1892], ["O", 0.6689, 0.7746, 0.0807], ["O", 0.9393, 0.969, 0.5026], ["Ga", 0.7919, 0.036, 0.2063], ["O", 0.969, 0.7896, 0.7555], ["O", 0.9406, 0.6018, 0.3863], ["O", 0.8351, 0.4402, 0.9815], ["Nb", 0.5376, 0.7003, 0.9967], ["Nb", 0.7227, 0.4758, 0.8849], ["O", 0.3045, 0.834, 0.4559], ["O", 0.6522, 0.5899, 0.973], ["O", 0.433, 0.2558, 0.871], ["O", 0.3554, 0.9944, 0.6052], ["Nb", 0.3985, 0.7144, 0.5328], ["O", 0.0231, 0.783, 0.0653], ["O", 0.8818, 0.2277, 0.9366], ["O", 0.9238, 0.0695, 0.8137], ["O", 0.7782, 0.9496, 0.9676], ["O", 0.9465, 0.5943, 0.6517], ["O", 0.0748, 0.0738, 0.2221], ["O", 0.7638, 0.58, 0.773], ["Nb", 0.4992, 0.0316, 0.2173], ["O", 0.3961, 0.3714, 0.5336], ["Nb", 0.1887, 0.1511, 0.2909], ["Nb", 0.9323, 0.5451, 0.2405], ["O", 0.5421, 0.8257, 0.9031], ["Nb", 0.5745, 0.2374, 0.8066], ["Nb", 0.0309, 0.5958, 0.5297], ["O", 0.5159, 0.1857, 0.2143], ["O", 0.1845, 0.5565, 0.5707], ["O", 0.0157, 0.4301, 0.482], ["O", 0.4279, 0.1476, 0.4573], ["Nb", 0.5137, 0.2671, 0.4883], ["Nb", 0.2611, 0.9082, 0.7247], ["O", 0.0628, 0.7518, 0.5114], ["O", 0.4452, 0.7223, 0.129], ["O", 0.8115, 0.0785, 0.3467], ["Nb", 0.4158, 0.5997, 0.231], ["O", 0.2493, 0.4074, 0.9856], ["O", 0.694, 0.3213, 0.121], ["O", 0.7347, 0.3167, 0.8016], ["O", 0.0877, 0.6135, 0.8939], ["O", 0.9807, 0.294, 0.6956], ["Nb", 0.8285, 0.7254, 0.7291], ["O", 0.4835, 0.951, 0.3577], ["Nb", 0.0648, 0.9103, 0.1616], ["Nb", 0.6913, 0.8249, 0.4885], ["O", 0.2135, 0.905, 0.1063], ["O", 0.725, 0.8387, 0.7617], ["Nb", 0.1619, 0.4012, 0.1179], ["O", 0.9274, 0.2009, 0.5007], ["O", 0.67, 0.2116, 0.4754], ["Nb", 0.8976, 0.063, 0.9715], ["O", 0.3342, 0.7793, 0.675], ["O", 0.6141, 0.0855, 0.8429], ["O", 0.1761, 0.8382, 0.8526], ["O", 0.2968, 0.5173, 0.1885], ["O", 0.3187, 0.0059, 0.843], ["O", 0.4557, 0.3617, 0.0729], ["O", 0.8722, 0.406, 0.2232], ["Nb", 0.3475, 0.9882, 0.4483], ["O", 0.0778, 0.5297, 0.1831], ["Nb", 0.0511, 0.2943, 0.5382], ["O", 0.07, 0.8658, 0.3107], ["O", 0.137, 0.9359, 0.6347], ["O", 0.4364, 0.5769, 0.9495], ["O", 0.1859, 0.0253, 0.4298], ["O", 0.8515, 0.1452, 0.1137], ["O", 0.2485, 0.1393, 0.0427], ["O", 0.5703, 0.4066, 0.8735], ["O", 0.3237, 0.0684, 0.279], ["O", 0.405, 0.5787, 0.6025], ["O", 0.7032, 0.9754, 0.5284], ["Nb", 0.8683, 0.2176, 0.7681], ["Nb", 0.0721, 0.9082, 0.4804], ["Ga", 0.6553, 0.9346, 0.8648], ["O", 0.0315, 0.3312, 0.081], ["O", 0.3987, 0.6451, 0.381], ["O", 0.5432, 0.7707, 0.5362], ["O", 0.544, 0.2515, 0.6576], ["O", 0.8493, 0.6519, 0.1575], ["O", 0.6453, 0.9971, 0.1837], ["O", 0.1869, 0.3297, 0.6245], ["Nb", 0.7902, 0.1129, 0.4957], ["Nb", 0.2947, 0.4478, 0.6274], ["O", 0.8633, 0.7328, 0.9269], ["O", 0.3373, 0.4447, 0.7772], ["Nb", 0.0465, 0.7515, 0.8992], ["O", 0.7808, 0.1444, 0.6636], ["Nb", 0.4016, 0.4173, 0.9265], ["O", 0.5428, 0.3499, 0.3558], ["O", 0.4351, 0.9882, 0.0757], ["O", 0.798, 0.7372, 0.5713], ["O", 0.8817, 0.9133, 0.1609], ["O", 0.7169, 0.8048, 0.3464]]}, "structure_after_r2scan": {"lattice_angstrom": [[11.478, -0.107, 0.093], [-0.107, 11.666, -0.262], [0.093, -0.262, 11.972]], "sites_fractional": [["Ga", 0.855, 0.3118, 0.0789], ["Nb", 0.8104, 0.776, 0.0834], ["O", 0.2116, 0.2844, 0.197], ["O", 0.017, 0.9661, 0.0093], ["Nb", 0.2852, 0.9855, 0.9812], ["O", 0.1124, 0.2519, 0.4026], ["O", 0.5359, 0.506, 0.2335], ["Nb", 0.5529, 0.3402, 0.177], ["O", 0.6538, 0.7864, 0.0872], ["O", 0.9049, 0.9259, 0.5092], ["Ga", 0.7954, 0.0475, 0.2203], ["O", 0.9775, 0.8059, 0.7729], ["O", 0.9475, 0.5831, 0.3919], ["O", 0.8386, 0.4444, 0.9837], ["Nb", 0.528, 0.6993, 0.9906], ["Nb", 0.7271, 0.4763, 0.886], ["O", 0.3052, 0.8466, 0.4676], ["O", 0.6499, 0.5917, 0.9797], ["O", 0.4262, 0.2574, 0.8637], ["O", 0.3495, 0.0251, 0.6002], ["Nb", 0.4122, 0.7309, 0.5298], ["O", 0.0103, 0.7657, 0.0858], ["O", 0.8617, 0.2198, 0.9383], ["O", 0.9387, 0.0656, 0.8216], ["O", 0.7619, 0.9588, 0.9677], ["O", 0.9702, 0.6034, 0.6724], ["O", 0.0615, 0.0675, 0.2173], ["O", 0.77, 0.5813, 0.7793], ["Nb", 0.4799, 0.0376, 0.2071], ["O", 0.4301, 0.3765, 0.5158], ["Nb", 0.17, 0.1614, 0.2869], ["Nb", 0.92, 0.5428, 0.2429], ["O", 0.5346, 0.8241, 0.8996], ["Nb", 0.577, 0.2365, 0.7975], ["Nb", 0.0322, 0.5847, 0.5374], ["O", 0.4746, 0.1968, 0.1757], ["O", 0.1868, 0.5354, 0.5529], ["O", 0.9814, 0.4149, 0.5233], ["O", 0.4697, 0.1304, 0.4432], ["Nb", 0.5473, 0.2619, 0.4791], ["Nb", 0.2752, 0.9364, 0.7135], ["O", 0.074, 0.7456, 0.5132], ["O", 0.4339, 0.7065, 0.1254], ["O", 0.8399, 0.0941, 0.3564], ["Nb", 0.4074, 0.5969, 0.2356], ["O", 0.2377, 0.4147, 0.973], ["O", 0.6844, 0.3139, 0.0981], ["O", 0.7411, 0.3176, 0.7992], ["O", 0.1112, 0.6524, 0.9004], ["O", 0.9987, 0.2968, 0.7186], ["Nb", 0.8388, 0.7275, 0.7396], ["O", 0.4503, 0.9366, 0.3261], ["Nb", 0.0605, 0.8988, 0.1735], ["Nb", 0.7294, 0.8295, 0.4975], ["O", 0.2074, 0.895, 0.1075], ["O", 0.7275, 0.8424, 0.7566], ["Nb", 0.1561, 0.4026, 0.1083], ["O", 0.9674, 0.1487, 0.5459], ["O", 0.7106, 0.2346, 0.4956], ["Nb", 0.8924, 0.0555, 0.9751], ["O", 0.3487, 0.8025, 0.6745], ["O", 0.6075, 0.0858, 0.8381], ["O", 0.1875, 0.8816, 0.8685], ["O", 0.282, 0.5084, 0.2018], ["O", 0.3525, 0.0148, 0.8332], ["O", 0.4516, 0.3916, 0.0617], ["O", 0.8605, 0.3997, 0.2227], ["Nb", 0.3398, 0.0007, 0.4388], ["O", 0.0629, 0.5306, 0.1707], ["Nb", 0.056, 0.2872, 0.5588], ["O", 0.0658, 0.8604, 0.3218], ["O", 0.1296, 0.9437, 0.636], ["O", 0.4304, 0.5834, 0.9245], ["O", 0.1736, 0.0291, 0.4327], ["O", 0.8576, 0.1449, 0.1176], ["O", 0.2273, 0.1159, 0.0165], ["O", 0.57, 0.4087, 0.8633], ["O", 0.3168, 0.0907, 0.2897], ["O", 0.4071, 0.5928, 0.5956], ["O", 0.6894, 0.9886, 0.514], ["Nb", 0.8782, 0.209, 0.7753], ["Nb", 0.0627, 0.9009, 0.4914], ["Ga", 0.6456, 0.935, 0.8596], ["O", 0.0243, 0.3266, 0.0706], ["O", 0.3944, 0.6595, 0.381], ["O", 0.565, 0.7786, 0.5294], ["O", 0.5434, 0.2435, 0.6522], ["O", 0.8249, 0.6453, 0.1697], ["O", 0.6385, 0.0307, 0.2062], ["O", 0.2119, 0.3121, 0.6019], ["Nb", 0.8058, 0.1052, 0.5076], ["Nb", 0.3164, 0.4458, 0.6098], ["O", 0.8605, 0.7422, 0.9349], ["O", 0.3431, 0.4407, 0.7572], ["Nb", 0.0508, 0.7841, 0.9175], ["O", 0.7802, 0.133, 0.6762], ["Nb", 0.397, 0.4156, 0.9161], ["O", 0.577, 0.3195, 0.3373], ["O", 0.4277, 0.9753, 0.0706], ["O", 0.8129, 0.7217, 0.5821], ["O", 0.8673, 0.9107, 0.1725], ["O", 0.7449, 0.7934, 0.3583]]}, "run_times": ["r²SCAN and HSE06 on the channel's crystal in our DFT code (8 atoms): 8 s on 16 vCPUs (Intel Xeon).", "melt and quench of the insulator on the channel with PET-MAD, 10 runs (275 atoms): 618 to 1,947 s each on 16 vCPUs (AMD EPYC, Intel Xeon).", "r²SCAN relaxation of the stack in our DFT code, 10 runs (371 atoms): 246 to 676 s each on 16 vCPUs (AMD EPYC, Intel Xeon).", "melt, quench and vibrations of the glass with PET-MAD, on its energy's gradient, 6 runs (102 atoms): 3,285 to 3,329 s each on 4 vCPUs (AMD EPYC).", "r²SCAN relaxation of the glass in our DFT code, 6 runs (102 atoms): 168 to 467 s each on 16 vCPUs (AMD EPYC, Intel Xeon).", "levels of the glass in our DFT code, once with HSE06 and twice with dielectric-dependent PBE0, 6 runs (102 atoms): 267 to 766 s each on 16 vCPUs (AMD EPYC, Intel Xeon)."]}